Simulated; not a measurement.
{"formula": "Ba3Cr2O6", "space_group": "R-3c", "property": "magnetocrystalline anisotropy and orbital moments", "method": {"name": "r²SCAN with spin–orbit coupling, in the projected form, by second variation, without the spins' canting", "program": "dft", "known_error": "On insulators with first-row d³ or high-spin d⁵ ions in our tests, it missed the measured anisotropy by up to 0.35 meV per magnetic atom. On eight of those in the DFT code, second variation missed by up to 0.13 meV, which was half of that crystal's measured value, and gave the wrong sign for one with a tiny anisotropy. r²SCAN has no unique form for spins that can tilt. On 60 random magnets with small cells, in the DFT code but with older PAW data and coarser k-meshes, the spin–orbit part in its multicollinear form, which we trust less, differed from the projected form's by a median of 21%, and had the other sign for 6."}, "notes": ["These values belong to the calculated collinear order, which may well not be the real one, and another order would have others.", "In the calculated order, spins are opposed in all of the Cr1–Cr2 pairs at 2.71 Å. An element's sites are numbered as they come in the structure. The real crystal's pattern can be another.", "The anisotropy is for 0 K, and includes the dipolar energy. We haven't tested the orbital moments against measurements.", "The remaining notes are on the crystal's structure and ground state.", "In our tests on oxides, the gap in r²SCAN with a U missed measured ones by 0.5 eV on average, and was about as often too wide as too narrow.", "r²SCAN+U can choose the wrong magnetic order, or give one to a crystal that really has none."], "caution": "Some of these results are doubtful; see the notes after them.", "structure": {"cell": {"a": 10.179, "c": 10.856}, "sites": [["Ba", "18e", 0.3667, 0, 0.25], ["Cr", "6a", 0, 0, 0.25], ["Cr", "6b", 0, 0, 0], ["O", "36f", 0.0297, 0.1625, 0.3798]], "relaxed_in": "r²SCAN+U (U = 1 eV on Cr)", "starting_structure": "a guess, made by putting other elements into another crystal's structure, and relaxing or resizing it with learned potentials"}, "values": {"anisotropy_constant_MJ_per_m3": -0.41, "anisotropy_energy_meV_per_magnetic_atom": -0.21, "easy_plane_at_right_angles_to": "c", "direction_is_clear_of_the_known_error": false, "orbital_moments_μB": {"spins along c": {"Cr1": -0.018, "Cr2": -0.02}, "spins along a": {"Cr1": -0.032, "Cr2": -0.021}}}, "ground_state": {"method": "r²SCAN+U", "program": "dft", "energy_above_hull_meV_per_atom": 0, "magnetic_order": "ferrimagnetic", "kind_of_order_is_decided_in_this_method": false}, "notes_on_the_results": {"notes": ["Spin–orbit coupling is added to the collinear state by second variation. In r²SCAN the spin moments within atomic spheres are Cr1 2.40, Cr2 −2.34 μB. This calculation leaves out the U, so its moments and gap differ from the ground state's. Without spin–orbit coupling, and on a rough k-mesh, the gap is about 2.3 eV.", "The spins come out lying in the plane at right angles to c. Along c they cost 0.207 meV per magnetic atom more, so K = −0.41 MJ/m³. In our tests on insulators semilocal functionals have missed by as much as this K, so which direction is easiest is in some doubt.", "In meV per magnetic atom, the energy along a less that along c is made of −0.156 from spin–orbit coupling in second variation and −0.051 from the dipolar fields between the atoms (without a sample's shape). Half the change in each element's spin–orbit energy is Ba +0.004, Cr −0.166, O +0.005. That splits what two elements cause together equally between them, and would add up to the first part if second order were exact.", "Orbital moments are means over a site's atoms, projected on orthogonalised (Löwdin) atomic orbitals, in second variation, and positive where parallel to the atom's spin.", "The dipolar part is summed over the spin density of the run without spin–orbit coupling. It leaves out each atom's field on itself, taking an atom to be all the points that lie nearest to it. With touching spheres as the atoms, it would be −0.060 meV per magnetic atom, in place of −0.051.", "In its projected form, r²SCAN sees the spin density only along the direction that is being tested, so a tilt of the spins away from that direction has no exchange field. Symmetry lets the spins cant when they lie along some of these directions. The projected form leaves out the energy of that canting, which can exceed the whole anisotropy, and reverse its sign. Second variation in the multicollinear form, which includes canting but can also give an ion a false anisotropy, above all one of spin ½, would make the whole energy along a less that along c −0.194 meV per magnetic atom, in place of −0.207.", "The finest k-mesh has 432 points, with a smearing of 0.05 eV. The directions are compared by their free energies at that smearing. The PAW data and the cutoff, of 594 eV, are the defaults of the DFT code."]}, "run_times": {"this_property": ["r²SCAN single point (22 atoms, 54 k-points, spin-polarised): 16 s on 4 vCPUs (Intel Xeon).", "NumPy and SciPy, dipolar sum over the spin density: 15 s on 4 vCPUs (Intel Xeon).", "r²SCAN single point with force-theorem magnetic anisotropy, continued from the converged state, 2 runs (22 atoms, 54 k-points, 432-point k-mesh for the non-self-consistent bands, spin-polarised): 2.5 to 3.2 min each on 4 vCPUs (Intel Xeon).", "Together these used 25 vCPU-minutes."]}}